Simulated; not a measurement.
{"formula": "Tl2Ce2NpS6", "space_group": "C2/m", "property": "magnetic ground state among collinear orders", "method": {"name": "r²SCAN+rVV10", "program": "dft", "known_error": "On compounds of Ce, Yb and the actinides in our tests, it told rightly whether a magnet has a net moment or is an antiferromagnet in 29 of 41, and gave moments to 30 of 43 that have no magnetic order."}, "notes": ["The moments are spins alone, and a site's is that within a sphere whose radius is about 0.4 of its atom's shortest bond.", "A label such as S1 counts that element's sites, in the structure's order.", "The values with spin–orbit coupling rest on a further run, with no atom moved and the spins started along c. All the others leave it out. A small change in Ce's spin doesn't show that the coupling matters little.", "r²SCAN leaves the 4f electron of trivalent Ce at the Fermi level, which can make an insulator a metal. A partly filled 4f shell has several states in r²SCAN, and a calculation can end in one that is up to 0.1 eV per atom above the lowest.", "A partly filled 5f shell has several states in r²SCAN, and a calculation can end in one that is up to 0.1 eV per atom above the lowest, with another gap and another ranking of the magnetic orders.", "The moments on neptunium are the spins alone, without the orbital moment, which opposes the spin and is usually as large or larger. The real moments on neptunium, and their order, may be quite different, or they may vanish.", "r²SCAN puts the filled 5f levels of neptunium too high and the empty ones too low, so the real gap may be much wider than r²SCAN's.", "The ground state's two gaps alone don't show whether spin–orbit coupling has inverted the bands.", "The moment on Ce is the spin alone, without the orbital moment, which opposes the spin and is usually larger."], "caution": "Some of these results are doubtful; see the notes after them.", "values": {"magnetic_order": "ferromagnetic", "kind_of_order_is_decided_in_this_method": true, "net_moment_μB_per_formula_unit": 5.0, "magnetisation_T": 0.18, "site_moments_μB": {"Ce": 0.95, "Np": 3.0, "S1": -0.04, "S2": -0.04}, "with_spin_orbit": {"sizes_of_spin_moments_μB": {"Ce": 0.93, "Np": 2.84}, "net_spin_moment_μB_per_formula_unit": 4.85}, "without_it_on_the_same_k_points": {"sizes_of_spin_moments_μB": {"Ce": 0.95, "Np": 3.0}, "net_spin_moment_μB_per_formula_unit": 5.0}, "list_of_orders": [{"order": "parallel spins", "energy_meV_per_magnetic_atom": 0}, {"order": "spins opposed in half of the Np–Np pairs at 7.16 Å and none of the Ce–Ce pairs at 4.11 Å", "energy_meV_per_magnetic_atom": 3.4}, {"order": "spins opposed in all of the Np–Np pairs at 7.16 Å, none of the Ce–Ce pairs at 4.11 Å and all of the Ce–Np pairs at 7.70 Å", "energy_meV_per_magnetic_atom": 3.6}, {"order": "Ce opposed to Np (spins opposed in none of the Np–Np pairs at 7.16 Å, none of the Ce–Ce pairs at 4.11 Å and all of the Ce–Np pairs at 7.70 Å)", "energy_meV_per_magnetic_atom": 11.2}]}, "structure": {"cell": {"a": 7.182, "b": 12.383, "c": 7.723, "beta": 108.33}, "sites": [["Tl", "4g", 0, 0.1698, 0], ["Ce", "4h", 0, 0.3342, 0.5], ["Np", "2c", 0, 0, 0.5], ["S", "4i", 0.247, 0, 0.2974], ["S", "8j", 0.2261, 0.1609, 0.6988]], "relaxed_in": "r²SCAN+rVV10", "starting_structure": "a calculated one from the Alexandria database"}, "ground_state": {"method": "r²SCAN+rVV10", "program": "dft", "energy_above_hull_meV_per_atom": 69}, "notes_on_the_results": {"notes": ["By their coarse meshes of k-points, the list's energies can be several meV off.", "This is the lowest state found from 13 collinear starts. The list's distances and energies, per Ce or Np atom, are from rougher runs with fewer k-points, on the structure relaxed from parallel spins. With the two compared states relaxed and with the full k-points, the best other state of short period (spins opposed in all of the Np–Np pairs at 7.16 Å, none of Ce–Ce at 4.11 Å and all of Ce–Np at 7.70 Å) lies 3.6 meV per Ce or Np atom higher. An order that turns over less often, as with two layers up and two down, or unevenly, as with one spin in four, lies closer to parallel spins, at +3.4 meV per Ce or Np atom with the full k-points, but isn't counted as the best other state. The list leaves out further states, from +3.7 up."]}}